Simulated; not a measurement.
{"fragment": "SiHOC(CH3)(CHC(CH3)(O))", "formula": "SiC5H8O2", "face": "Rh(100)", "about": "Part of a network of reactions for the thermal atomic layer deposition of Rh on itself. The slab was cut from the crystal at rev-vdW-DF2's lattice (a = 3.811 Å), and is 7.6 Å thick, with its lowest 60% of atoms held. In rev-vdW-DF2 its surface energy is 14% above that of the lowest face that was tried, (111). In rev-vdW-DF2's tests of this slab with Cl, CO and an adatom, a finer k-mesh than the energies' moved an energy of adsorption by up to 0.01 eV (0.6%), a wider cell (where the site was the same) by 0.007 eV (0.4%), and more held layers by 0.02 eV (1.1%), where the percentages are of those energies' mean size.", "method": "Plane-wave PAW DFT. rev-vdW-DF2 made the structures and vibrations, from starts that learned potentials proposed, and r²SCAN+rVV10, optB88-vdW and RPBE are single points on those structures. optB88-vdW is close kin to rev-vdW-DF2, so their agreement shows little, and RPBE has no dispersion, so it binds large fragments too weakly. A star marks what is adsorbed. Each fragment is alone in its cell on a clean face, where a film that grows is crowded and rough. Energies are electronic, with no zero-point energy unless they say so. The slab is Rh80, with its lowest 48 atoms held, in a cell of 1.16 nm² by 25 Å, with a dipole correction. Its k-mesh is 2×2 shifted for structures and 3×3 for energies, which are extrapolated from a Gaussian smearing of 0.2 eV. Each energy had a search for lower electronic states. rev-vdW-DF2's also tested for a magnet, and the other methods have spin only where it found one. Free molecules and solids were relaxed in rev-vdW-DF2 too, in cells and meshes of their own, and each method has one cutoff for them and the slab. Atoms count as bonded within 1.22 times the sum of their covalent radii plus 0.1 Å, and hollows of different stacking aren't told apart. Wavenumbers are with the slab held still, so by the reduced mass the stretch of a bond to one of its atoms is too low, by up to about half where that atom is much the lighter.", "search": "The learned potential PET-MAD relaxed 112 starts, which were made by docking it at random sites. It then tried 96 changes to the lowest. Another learned potential relaxed 144 more starts. DFT relaxed 5 of the proposed structures.", "known_errors": ["Against 9 binding energies of H, O and small molecules on Ru, Rh and Ir, derived from measurements, the mean absolute error was 0.33 eV (29% of the mean size) in rev-vdW-DF2, 0.49 (43%) in r²SCAN+rVV10, 0.33 (29%) in optB88-vdW and 0.29 (25%) in RPBE. In rev-vdW-DF2, all of them were too strong. RPBE's error is mostly that of NH₃ and two alkanes, which it binds too weakly or not at all. In rev-vdW-DF2, 7 differences between them of over 0.2 eV (0.61 on average) were 25% off, and 100% had the right sign. So rev-vdW-DF2 missed our pass mark (0.2 eV and 25%, with differences under 50% off and 85% right in sign). Trends between faces are barely tested. No measured case had a halogen, a precursor or a large ligand, or was on Mo or a compound.", "A random 75 early fragments were searched again, about three times as hard and from another seed. In rev-vdW-DF2 that found a state over 0.1 eV lower (3% of a mean formation energy) in 6 of them, by at most 0.8 eV. The larger ones among them had had about 50 to 65 starts on PET-MAD, where later ones have 112."], "first_starts_that_became_something_else_on_PET-MAD": {"cyclo[C(CH3)(CHC(CH3)(O))OSi]* + H*": 43, "SiOC(CH3)(CHC(CH3)(O))* + H*": 20, "acac* + SiH*": 10, "cyclo[C(CH3)CHC(CH3)OSiHO]*": 3, "others": 8}, "formation_energy_eV": {"reaction": "5 CH4(g) + 2 H2O(g) + SiH4(g) → SiHOC(CH3)(CHC(CH3)(O))* + 10 H2(g)", "rev-vdW-DF2": 1.53, "r²SCAN+rVV10": 1.6, "optB88-vdW": 1.55, "RPBE": 4.62, "range": "3.09 eV, 133% of their mean size (0.07 eV without RPBE)", "signs": "agree"}, "in_rev-vdW-DF2": {"bonded": "C to 1 Rh (×3); O to 2 Rh; Si to 4 Rh", "bonds_to_the_slab_Å": {"C5–Rh(s)": [2.33], "O6–Rh(s)": [2.12, 2.17], "C7–Rh(s)": [2.15], "C9–Rh(s)": [2.11], "Si15–Rh(s)": [2.41, 2.46, 2.46, 2.65]}, "own_bonds_Å": {"C1–C5": 1.51, "C5–O6": 1.33, "C5–C7": 1.46, "C7–C9": 1.49, "C9–C10": 1.51, "C9–O14": 1.41, "O14–Si15": 1.7, "Si15–H16": 1.51}, "bader_charge_e": 0.07, "bader_charges_e": {"C1": 0.03, "C5": 0.58, "O6": -1.01, "C7": -0.1, "C9": 0.43, "C10": 0.01, "O14": -1.28, "Si15": 1.82}, "work_function_eV": {"clean": 5.37, "with_it": 4.79}, "d_band_centre_of_the_bonded_atoms_when_clean_eV": -1.7, "largest_move_of_a_slab_atom_Å": 0.19, "wavenumbers_cm-1": "63 105 112 161 179 182 199 205 212 221 259 273 322 349 430 453 462 470 553 620 674 745 798 853 875 937 982 991 994 1068 1154 1166 1278 1326 1343 1347 1398 1411 1414 1418 2002 2866 2918 2927 2955 2980 2997 3036", "poses_and_their_eV_above_it_on_the_structures_mesh": [["C to 1 Rh (×3); O to 2 Rh; Si to 4 Rh", 0.0], ["C to 1 Rh (×2); O to 2 Rh; C to 2 Rh; Si to 2 Rh", 0.06], ["C to 1 Rh (×2); O to 1 Rh; C to 2 Rh; Si to 2 Rh", 0.06]], "structure_Å": "C1 0.00 0.00 3.10; H2 0.68 -0.86 3.05; H3 -1.03 -0.34 2.90; H4 0.05 0.42 4.12; C5 0.41 1.07 2.12; O6 -0.56 1.88 1.71; C7 1.83 1.41 2.03; H8 2.47 0.69 2.57; C9 2.32 2.81 2.12; C10 3.70 2.95 2.72; H11 4.42 2.24 2.27; H12 3.65 2.75 3.80; H13 4.08 3.98 2.59; O14 1.45 3.73 2.75; Si15 0.77 4.84 1.67; H16 0.06 5.69 2.71; Rh(s) -0.58 0.53 0.08; Rh(s) -0.54 3.40 0.16; Rh(s) 2.15 0.62 0.06; Rh(s) 2.21 3.29 0.08; Rh(s) -0.58 6.05 0.00; Rh(s) 2.13 6.00 0.06"}, "doubts": ["Some of these results are doubtful; see the notes after them."], "notes_on_the_results": {"doubts": ["In DFT 1 of its 5 starts didn't stay whole, and the lowest of those became cyclo[C(CH3)(CHC(CH3)(O))OSi]* + H*, so this minimum may be a high and short-lived one, whose energy is no guide to how strongly the face binds it."]}, "run_times": ["a search for a fragment's poses with the learned potential PET-MAD (96 atoms): 1,242 s on 16 vCPUs (Intel Xeon).", "relaxations with a learned potential, and not DFT (96 atoms): 42 s on one shared H100.", "rev-vdW-DF2 relaxation of a slab, 6 runs (80 to 96 atoms): 67 to 1,369 s each on 16 vCPUs (Intel Xeon).", "rev-vdW-DF2 single point on a slab, with a search for lower electronic states, 4 runs (80 to 96 atoms): 36 to 790 s each on 16 vCPUs (AMD EPYC, Intel Xeon).", "r²SCAN+rVV10 single point on a slab, with a search for lower electronic states, 2 runs (80 to 96 atoms): 157 to 210 s each on 16 vCPUs (AMD EPYC).", "optB88-vdW single point on a slab, with a search for lower electronic states, 2 runs (80 to 96 atoms): 129 to 242 s each on 16 vCPUs (Intel Xeon).", "RPBE single point on a slab, with a search for lower electronic states, 2 runs (80 to 96 atoms): 123 to 153 s each on 16 vCPUs (Intel Xeon).", "rev-vdW-DF2 force constants of an adsorbate by finite differences in the DFT code, 3 runs (96 atoms): 792 to 1,296 s each on 16 vCPUs (AMD EPYC, Intel Xeon)."]}